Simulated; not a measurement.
{"material": "amorphous SiO₂/largely crystalline HfO₂ with an oxide layer of 50% Sn and 50% Zr", "family": "dipole layers between amorphous silica and largely crystalline hafnia", "design": {"dopant": "Zr", "codopant": "Sn", "share": 50}, "added_cations_1e14_per_cm2": {"Sn": 3.63, "Zr": 3.63}, "method": "Learned potentials made this structure. NEP89 quenched the two films, and PET-MAD relaxed them, and then, with every mass set to 25 u, melted the middle of the stack at 5000 K, held it at 3200 K for 4.5 ps, cooled it to 1400 K in 9 ps and then to 100 K, and relaxed it. r²SCAN at 500 eV (PAW, Γ point, dipole correction) then relaxed it for up to 12 steps, towards 0.12 eV/Å. Atoms tagged 0 stayed where the potentials put them, and those tagged 2 moved as one body. The undoped stacks' and crystalline oxides' values were calculated beforehand in the DFT code, with the same PAW files. A threshold shift is the vacuum step of a blank, which is the same stack with a layer of HfO₂, less this stack's.", "check_against_measurements": "This method missed its check: for six elements, differences between mean shifts were 0.32 V off, where 0.25 was allowed and predicting no change gives 0.44. That supports a large change's direction, and not its size. The other quantities are unchecked. No measured shift was compared for Sn. No measured shift was compared for Zr.", "limits": "There is no silicon channel, gate metal or fixed charge, and the layer was put at the interface by hand. The potentials have no explicit long-range electrostatics. PET-MAD's energies favour large dipoles more than r²SCAN's do, so it probably exaggerates differences between layers. The slab's free faces can set its gap. The melt's height is fixed by an assumed volume for each oxide, which the added thickness mostly repeats.", "note": "This is one small glass. Its step scatters from glass to glass by 0.6 to 1.2 V, depending on the layer, so only the mean of many is a prediction. A state's shares are as the DFT code divides it among the atoms, and another division would give other shares.", "zero_of_the_shifts": "The blank only adds HfO₂ to HfO₂, which should shift nothing, yet its vacuum step lies 0.26 ± 0.05 V from that of the stack with no layer, for an unknown cause. So the zero of these shifts is unsure by about that much, and those from the blank were mostly more negative than the measured ones. This layer's mean shift is negative from the blank and positive from the stack with no layer, so the calculation doesn't show which way it moves a threshold.", "threshold_shift_of_all_cells_V": {"mean": -0.092, "standard_error": 0.066, "cells": 121, "mean_from_the_stack_with_no_layer": 0.193}, "r2SCAN": {"vacuum_step_hafnia_less_silica_eV": -1.086, "slab_gap_eV": 3.658, "highest_filled_state_shares": {"O": 0.96, "Si": 0.03, "Hf": 0.0, "Zr": 0.0, "Sn": 0.0}, "lowest_empty_state_shares": {"O": 0.56, "Si": 0.03, "Hf": 0.04, "Zr": 0.1, "Sn": 0.26}, "threshold_shift_V": -0.342, "largest_force_left_eV_per_angstrom": 0.045, "dopants": {"Sn": {"effective_coordination_number": 4.99, "oxygen_bond_angstrom": 2.03, "share_of_its_oxygens_on_Si": 0.58, "share_of_its_oxygens_on_Hf": 0.16}, "Zr": {"effective_coordination_number": 5.41, "oxygen_bond_angstrom": 2.088, "share_of_its_oxygens_on_Si": 0.5, "share_of_its_oxygens_on_Hf": 0.3}}, "Si_O_Si_bridges": 38, "oxygens_on_one_Si": 19, "O_O_bonds": 0}, "structure_from_the_learned_potentials": {"cell_angstrom": [10.5, 10.5, 29.0], "elements": "O Si Si Si O O O Si O O O Si Si O Si O Si Si Si O Si O O Si O O O Si Si O O O O O Si O O Si O O Si O O O O Si O O Si O O O O Si O Si O O O Si Si O O Si O O O O O O O O O O O O O O O Hf O O O Hf O O O Hf O O Hf O Hf O O O O Hf O O O Hf O O Hf O O Hf Hf Hf O O O Hf O Hf O O O O O Hf Hf Hf Hf O O O Hf Hf O O Hf O O O Hf Hf Hf O Hf O O O O O O Zr O O O O O O Zr O Sn Sn O O O Sn O O Zr Zr Sn O", "tags": "001111000001101110010001101001100011101001111100110101001111100011011110122121111112121212212111211222211221211221212212121221111222122211212221111111111111111111111111", "positions_angstrom": [[3.377, 3.662, 5.767], [4.443, 4.417, 6.751], [7.229, 6.643, 8.902], [6.446, 0.898, 11.071], [2.272, 7.622, 11.642], [4.168, 4.645, 15.257], [4.053, 10.207, 8.216], [3.452, 9.07, 7.213], [10.32, 10.194, 5.581], [0.429, 7.787, 6.864], [9.6, 4.135, 7.079], [1.461, 0.246, 11.225], [4.134, 10.037, 9.873], [0.727, 4.237, 5.123], [4.988, 9.992, 15.353], [6.863, 0.499, 12.579], [3.312, 3.822, 16.398], [1.226, 7.245, 8.212], [0.24, 4.218, 8.197], [4.481, 8.521, 10.388], [5.361, 7.169, 6.696], [0.87, 9.965, 8.036], [9.397, 2.346, 5.09], [0.765, 7.972, 11.245], [0.701, 1.387, 10.085], [4.699, 8.564, 6.309], [5.17, 6.686, 20.238], [9.644, 3.925, 5.492], [10.428, 0.563, 8.711], [1.794, 1.146, 12.445], [9.308, 10.282, 9.496], [4.219, 6.012, 6.628], [7.773, 5.666, 7.723], [6.551, 6.678, 5.703], [0.875, 3.078, 10.611], [4.83, 3.861, 10.824], [10.248, 3.692, 9.62], [0.819, 9.331, 6.536], [4.846, 0.748, 10.672], [2.749, 7.837, 8.051], [1.814, 3.294, 5.97], [8.199, 7.942, 9.074], [7.095, 2.358, 10.76], [3.568, 10.121, 14.592], [4.525, 6.841, 12.467], [3.762, 7.237, 11.104], [6.019, 4.172, 6.358], [0.948, 5.666, 8.309], [8.16, 9.244, 10.028], [6.908, 10.241, 9.977], [9.992, 1.498, 7.457], [10.235, 7.284, 12.294], [1.41, 1.772, 5.56], [3.736, 4.381, 9.827], [2.364, 9.515, 6.085], [7.235, 5.285, 6.213], [8.019, 7.01, 13.742], [2.323, 3.607, 10.243], [0.6, 7.718, 9.652], [9.603, 3.277, 13.079], [8.885, 8.062, 12.865], [4.112, 3.984, 8.276], [5.928, 7.349, 8.223], [10.37, 1.303, 5.876], [7.03, 5.803, 10.26], [0.405, 3.364, 12.103], [1.483, 3.366, 7.568], [8.222, 8.649, 11.513], [2.576, 10.185, 10.273], [8.439, 4.284, 12.53], [3.565, 5.996, 10.051], [8.346, 4.826, 5.097], [8.794, 4.177, 20.051], [3.428, 5.344, 22.093], [10.427, 0.093, 22.089], [10.083, 9.618, 18.755], [6.926, 7.871, 21.902], [6.186, 6.128, 15.541], [1.739, 3.853, 19.623], [3.264, 7.918, 19.759], [4.9, 9.162, 19.728], [1.55, 1.438, 20.289], [8.577, 6.111, 16.327], [10.428, 3.87, 23.478], [2.054, 8.528, 18.034], [8.676, 2.576, 23.85], [8.68, 7.044, 20.028], [1.677, 1.206, 22.372], [5.269, 1.509, 20.276], [5.176, 7.828, 23.858], [3.428, 3.868, 23.475], [4.864, 9.884, 16.948], [5.179, 1.205, 22.372], [7.002, 4.436, 18.29], [1.7, 6.699, 20.298], [9.203, 1.761, 13.328], [3.426, 2.617, 21.889], [8.637, 0.406, 17.967], [1.847, 4.502, 16.553], [1.681, 5.016, 23.909], [3.427, 0.09, 22.086], [8.677, 6.462, 22.389], [1.676, 2.576, 23.843], [9.882, 3.934, 17.818], [1.942, 6.633, 17.079], [8.678, 10.273, 23.906], [10.428, 5.346, 22.097], [6.745, 8.092, 19.826], [10.426, 9.125, 23.485], [1.543, 0.069, 18.772], [0.074, 6.66, 18.117], [5.177, 2.575, 23.844], [10.42, 2.621, 21.891], [8.777, 5.531, 18.338], [5.178, 5.015, 23.908], [0.145, 7.927, 19.741], [10.418, 7.872, 21.903], [8.675, 7.83, 23.864], [2.832, 7.042, 15.381], [6.926, 2.619, 21.89], [5.997, 0.755, 15.024], [8.677, 1.209, 22.375], [7.066, 2.925, 19.771], [5.18, 6.457, 22.386], [6.929, 3.868, 23.477], [8.722, 1.547, 20.038], [3.35, 1.075, 18.525], [0.164, 1.524, 18.072], [5.358, 0.31, 18.606], [3.427, 9.124, 23.481], [6.929, 5.344, 22.094], [1.678, 10.271, 23.903], [10.455, 2.944, 19.701], [5.176, 10.271, 23.904], [1.675, 7.829, 23.856], [8.679, 5.017, 23.91], [5.261, 5.354, 18.63], [3.386, 2.784, 19.752], [6.928, 9.123, 23.484], [6.728, 7.05, 18.097], [1.678, 6.458, 22.386], [6.928, 0.091, 22.089], [3.425, 7.869, 21.901], [7.994, 9.527, 16.428], [7.136, 3.319, 15.285], [9.056, 9.336, 13.85], [6.888, 1.638, 18.164], [8.01, 0.46, 14.288], [7.25, 9.783, 19.028], [4.153, 2.36, 13.185], [6.046, 4.644, 13.306], [9.801, 3.994, 14.57], [1.201, 1.758, 15.235], [1.754, 9.296, 20.311], [4.538, 6.594, 14.431], [8.926, 1.352, 16.12], [2.772, 1.359, 14.159], [5.385, 2.968, 14.543], [4.03, 3.839, 17.872], [3.577, 6.492, 18.178], [5.632, 8.511, 14.932], [7.265, 7.729, 16.118], [0.449, 9.558, 11.52], [5.152, 3.998, 20.07], [10.36, 2.743, 16.202], [7.83, 5.078, 14.561], [6.663, 4.202, 11.398], [3.712, 2.325, 15.846]]}, "structure_after_r2SCAN": {"cell_angstrom": [10.5, 10.5, 29.0], "elements": "O Si Si Si O O O Si O O O Si Si O Si O Si Si Si O Si O O Si O O O Si Si O O O O O Si O O Si O O Si O O O O Si O O Si O O O O Si O Si O O O Si Si O O Si O O O O O O O O O O O O O O O Hf O O O Hf O O O Hf O O Hf O Hf O O O O Hf O O O Hf O O Hf O O Hf Hf Hf O O O Hf O Hf O O O O O Hf Hf Hf Hf O O O Hf Hf O O Hf O O O Hf Hf Hf O Hf O O O O O O Zr O O O O O O Zr O Sn Sn O O O Sn O O Zr Zr Sn O", "tags": "001111000001101110010001101001100011101001111100110101001111100011011110122121111112121212212111211222211221211221212212121221111222122211212221111111111111111111111111", "positions_angstrom": [[3.377, 3.662, 5.767], [4.443, 4.417, 6.751], [7.256, 6.677, 8.875], [6.464, 0.913, 11.028], [2.324, 7.611, 11.633], [4.333, 4.527, 15.022], [4.053, 10.207, 8.216], [3.452, 9.07, 7.213], [10.32, 10.194, 5.581], [0.429, 7.787, 6.864], [9.6, 4.135, 7.079], [1.497, 0.237, 11.171], [4.149, 10.028, 9.854], [0.727, 4.237, 5.123], [5.155, 9.85, 15.207], [6.948, 0.524, 12.513], [3.504, 3.733, 16.188], [1.226, 7.245, 8.212], [0.24, 4.218, 8.197], [4.511, 8.516, 10.343], [5.361, 7.169, 6.696], [0.87, 9.965, 8.036], [9.397, 2.346, 5.09], [0.819, 7.97, 11.233], [0.738, 1.378, 10.051], [4.699, 8.564, 6.309], [5.468, 6.657, 19.946], [9.644, 3.925, 5.492], [10.428, 0.563, 8.711], [1.935, 1.188, 12.315], [9.33, 10.303, 9.54], [4.219, 6.012, 6.628], [7.773, 5.666, 7.723], [6.551, 6.678, 5.703], [0.942, 3.059, 10.568], [4.872, 3.957, 10.817], [10.275, 3.668, 9.619], [0.819, 9.331, 6.536], [4.857, 0.728, 10.663], [2.749, 7.837, 8.051], [1.814, 3.294, 5.97], [8.217, 7.988, 8.992], [7.08, 2.381, 10.678], [3.745, 9.999, 14.42], [4.648, 6.775, 12.306], [3.79, 7.226, 11.031], [6.019, 4.172, 6.358], [0.948, 5.666, 8.309], [8.164, 9.255, 9.99], [6.913, 10.251, 9.927], [9.992, 1.498, 7.457], [10.266, 7.258, 12.241], [1.41, 1.772, 5.56], [3.758, 4.402, 9.806], [2.364, 9.515, 6.085], [7.235, 5.285, 6.213], [8.062, 7.016, 13.709], [2.382, 3.584, 10.201], [0.611, 7.73, 9.648], [9.696, 3.242, 12.969], [8.926, 8.05, 12.788], [4.112, 3.984, 8.276], [5.928, 7.349, 8.223], [10.37, 1.303, 5.876], [7.118, 5.853, 10.247], [0.529, 3.39, 12.06], [1.483, 3.366, 7.568], [8.212, 8.596, 11.449], [2.583, 10.131, 10.222], [8.531, 4.258, 12.427], [3.526, 6.01, 9.97], [8.346, 4.826, 5.097], [9.061, 4.165, 19.82], [3.735, 5.334, 21.816], [10.734, 0.084, 21.813], [10.392, 9.602, 18.484], [7.234, 7.862, 21.626], [6.34, 6.012, 15.531], [2.036, 3.846, 19.38], [3.577, 7.892, 19.487], [5.204, 9.148, 19.511], [1.854, 1.42, 20.013], [8.831, 6.073, 16.103], [10.735, 3.86, 23.202], [2.304, 8.472, 17.777], [8.983, 2.567, 23.573], [8.983, 7.025, 19.789], [1.985, 1.197, 22.096], [5.559, 1.491, 19.998], [5.484, 7.819, 23.581], [3.735, 3.859, 23.198], [5.021, 9.68, 16.797], [5.486, 1.196, 22.096], [7.3, 4.39, 18.003], [2.006, 6.69, 20.019], [9.317, 1.719, 13.15], [3.733, 2.608, 21.612], [8.919, 0.386, 17.771], [2.038, 4.386, 16.336], [1.988, 5.007, 23.632], [3.735, 0.081, 21.81], [8.985, 6.452, 22.113], [1.984, 2.566, 23.566], [10.157, 3.926, 17.612], [2.188, 6.593, 16.865], [8.985, 10.263, 23.63], [10.736, 5.336, 21.82], [7.032, 8.074, 19.579], [10.734, 9.116, 23.208], [1.847, 0.052, 18.503], [0.332, 6.631, 17.873], [5.485, 2.566, 23.568], [10.727, 2.612, 21.615], [9.047, 5.525, 18.143], [5.485, 5.006, 23.631], [0.45, 7.92, 19.478], [10.726, 7.863, 21.627], [8.982, 7.82, 23.588], [3.054, 6.932, 15.148], [7.233, 2.61, 21.613], [6.139, 0.65, 14.955], [8.984, 1.2, 22.098], [7.331, 2.908, 19.49], [5.487, 6.448, 22.109], [7.236, 3.859, 23.201], [9.022, 1.524, 19.743], [3.652, 1.065, 18.256], [0.476, 1.523, 17.827], [5.636, 0.267, 18.348], [3.735, 9.115, 23.205], [7.237, 5.335, 21.818], [1.986, 10.262, 23.627], [10.753, 2.941, 19.455], [5.484, 10.262, 23.628], [1.982, 7.82, 23.58], [8.987, 5.008, 23.634], [5.564, 5.344, 18.306], [3.685, 2.773, 19.486], [7.235, 9.114, 23.207], [7.059, 7.02, 17.87], [1.985, 6.449, 22.11], [7.236, 0.082, 21.813], [3.732, 7.86, 21.624], [8.172, 9.498, 16.224], [7.336, 3.154, 15.035], [9.157, 9.33, 13.734], [7.143, 1.604, 17.898], [8.147, 0.465, 14.224], [7.54, 9.774, 18.813], [4.386, 2.224, 12.995], [6.162, 4.677, 13.232], [9.917, 3.945, 14.452], [1.413, 1.685, 15.016], [2.072, 9.284, 20.033], [4.763, 6.466, 14.25], [9.182, 1.335, 15.942], [2.99, 1.249, 13.983], [5.549, 2.866, 14.378], [4.291, 3.808, 17.612], [3.859, 6.458, 17.905], [5.829, 8.404, 14.733], [7.503, 7.676, 15.865], [0.505, 9.554, 11.536], [5.454, 3.993, 19.77], [10.653, 2.721, 16.033], [7.979, 4.997, 14.48], [6.732, 4.231, 11.32], [3.905, 2.226, 15.661]]}, "run_times": ["melt and quench of 2 cells with the learned potential PET-MAD, 64 runs (168 atoms): 2,034 to 7,077 s each on 4 vCPUs (AMD EPYC, Intel Xeon).", "r²SCAN relaxation, 127 runs (168 atoms): 129 to 1,223 s each on 16 vCPUs (AMD EPYC, Intel Xeon).", "HSE06 single point, 4 runs (168 atoms): 592 to 696 s each on 16 vCPUs (AMD EPYC, Intel Xeon)."]}